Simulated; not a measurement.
{"material": "amorphous SiO₂/largely crystalline HfO₂ with an oxide layer of 75% Eu and 25% Rb", "family": "dipole layers between amorphous silica and largely crystalline hafnia", "design": {"dopant": "Rb", "codopant": "Eu", "share": 75}, "added_cations_1e14_per_cm2": {"Eu": 5.44, "Rb": 1.81}, "method": "Learned potentials made this structure. NEP89 quenched the two films, and PET-MAD relaxed them, and then, with every mass set to 25 u, melted the middle of the stack at 5000 K, held it at 3200 K for 4.5 ps, cooled it to 1400 K in 9 ps and then to 100 K, and relaxed it. r²SCAN in VASP at 420 eV (PAW, Γ point, dipole correction) then relaxed it for up to 12 steps, towards 0.12 eV/Å. Atoms tagged 0 stayed where the potentials put them, and those tagged 2 moved as one body. A threshold shift is the vacuum step of a blank, which is the same stack with a layer of HfO₂, less this stack's. The learned potential is poor for open 4f shells, so it melted Y in place of Eu, and only the DFT relaxation tells the two apart. There Eu is trivalent, with its 4f electrons held in the core, so their levels are left out of the gap. Our DFT code has no PAW file of Eu, Gd or Yb with 4f in the core, so VASP calculated these cells. The undoped ones are our DFT code's.", "check_against_measurements": "This method missed its check: for six elements, differences between mean shifts were 0.32 V off, where 0.25 was allowed and predicting no change gives 0.44. That supports a large change's direction, and not its size. The other quantities are unchecked. No measured shift was compared for Eu. No measured shift was compared for Rb.", "limits": "There is no silicon channel, gate metal or fixed charge, and the layer was put at the interface by hand. The potentials have no explicit long-range electrostatics. PET-MAD's energies favour large dipoles more than r²SCAN's do, so it probably exaggerates differences between layers. The slab's free faces can set its gap. The melt's height is fixed by an assumed volume for each oxide, which the added thickness mostly repeats.", "note": "This is one small glass. Its step scatters from glass to glass by 0.6 to 1.2 V, depending on the layer, so only the mean of many is a prediction. A state's shares are of its weight inside VASP's PAW spheres, and another division would give other shares.", "zero_of_the_shifts": "The blank only adds HfO₂ to HfO₂, which should shift nothing, yet its vacuum step lies 0.26 ± 0.05 V from that of the stack with no layer, for an unknown cause. So the zero of these shifts is unsure by about that much, and those from the blank were mostly more negative than the measured ones.", "threshold_shift_of_all_cells_V": {"mean": -0.809, "standard_error": 0.083, "cells": 127, "mean_from_the_stack_with_no_layer": -0.547}, "r2SCAN": {"vacuum_step_hafnia_less_silica_eV": -0.141, "slab_gap_eV": 3.979, "highest_filled_state_shares": {"O": 0.88, "Si": 0.0, "Hf": 0.06, "Rb": 0.0, "Eu": 0.06}, "lowest_empty_state_shares": {"O": 0.53, "Si": 0.37, "Hf": 0.02, "Rb": 0.01, "Eu": 0.07}, "threshold_shift_V": -1.716, "largest_force_left_eV_per_angstrom": 0.208, "dopants": {"Eu": {"effective_coordination_number": 4.98, "oxygen_bond_angstrom": 2.262, "share_of_its_oxygens_on_Si": 0.3, "share_of_its_oxygens_on_Hf": 0.83}, "Rb": {"effective_coordination_number": 6.98, "oxygen_bond_angstrom": 2.956, "share_of_its_oxygens_on_Si": 0.67, "share_of_its_oxygens_on_Hf": 0.42}}, "Si_O_Si_bridges": 42, "oxygens_on_one_Si": 11, "O_O_bonds": 0}, "structure_from_the_learned_potentials": {"cell_angstrom": [10.5, 10.5, 30.0], "elements": "O O Si O Si O O O O O Si Si O O O O O O O Si O O Si O O O O O Si O O O O Si O Si O Si O O Si O O O Si O O O Si O Si Si Si Si Si O O O O O O O O O Si Si Si Si O Si O Si Hf O O O Hf Hf O O O O O O Hf Hf O O O O O O O O O O O O O O O Hf Hf O O Hf Hf O O Hf Hf O O O Hf O O Hf Hf Hf O Hf O O O O O Hf O O Hf Hf O Hf O O O O Hf Hf O O Hf Hf Rb Eu O Eu O O Eu O O Eu O O Eu Eu Rb O O O", "tags": "000100110111100000111011001101010000010101100100101111111100111110000000112212212121222121111221222222112111122221221122112121122211211112121112111111111111111111", "positions_angstrom": [[3.497, 2.172, 6.576], [4.709, 10.22, 8.903], [0.591, 2.062, 8.938], [7.399, 2.551, 9.614], [2.102, 1.363, 6.586], [1.678, 7.81, 5.478], [0.338, 2.8, 10.502], [1.947, 1.382, 14.722], [9.574, 1.588, 8.594], [8.625, 0.526, 10.834], [6.038, 3.383, 9.466], [8.001, 4.863, 12.86], [5.331, 3.773, 10.835], [1.025, 2.388, 5.921], [9.637, 4.157, 6.669], [4.038, 8.484, 6.13], [7.383, 0.137, 8.545], [5.687, 0.768, 6.736], [4.555, 8.752, 10.968], [4.957, 4.957, 11.862], [8.585, 6.424, 13.072], [10.448, 8.305, 9.211], [4.24, 0.034, 10.42], [6.37, 5.012, 12.797], [1.365, 6.654, 7.859], [8.922, 6.267, 8.29], [8.419, 7.373, 10.631], [2.339, 7.688, 10.136], [2.509, 8.99, 6.236], [8.938, 9.072, 12.59], [2.26, 10.498, 5.711], [2.772, 0.353, 10.737], [4.19, 7.248, 8.507], [8.236, 1.189, 9.413], [9.948, 6.637, 5.943], [6.011, 10.142, 7.877], [7.526, 5.428, 6.249], [3.939, 7.43, 10.092], [5.747, 3.474, 6.651], [4.903, 9.888, 13.296], [4.978, 2.168, 7.19], [10.35, 3.647, 15.865], [10.446, 5.662, 10.34], [4.911, 2.234, 8.834], [9.001, 5.64, 6.798], [8.548, 4.192, 14.22], [5.216, 6.1, 6.611], [1.629, 1.094, 8.135], [10.32, 4.24, 11.195], [0.963, 3.523, 8.298], [5.026, 8.432, 12.638], [9.591, 6.88, 9.617], [5.678, 0.755, 12.879], [2.715, 1.826, 16.058], [8.134, 7.74, 12.179], [4.612, 6.223, 10.894], [3.862, 4.625, 12.942], [0.484, 4.352, 12.683], [6.573, 4.87, 8.704], [2.074, 9.091, 7.789], [7.272, 0.553, 13.125], [5.419, 0.815, 11.263], [9.84, 0.922, 13.208], [0.098, 4.902, 18.482], [8.679, 0.192, 12.415], [6.244, 4.941, 7.097], [4.938, 7.596, 7.139], [1.471, 7.997, 8.784], [6.199, 8.6, 7.411], [1.042, 6.544, 6.26], [1.518, 5.007, 5.976], [0.704, 3.779, 6.696], [9.688, 9.162, 20.261], [4.735, 5.034, 20.807], [6.4, 6.501, 22.707], [9.9, 3.978, 22.517], [6.591, 4.303, 20.246], [8.15, 5.386, 22.999], [8.145, 9.265, 24.452], [8.072, 0.098, 20.815], [6.4, 3.977, 22.515], [8.356, 5.189, 20.801], [2.899, 6.501, 22.708], [9.776, 10.49, 18.772], [4.649, 5.387, 22.999], [1.148, 0.138, 22.984], [8.152, 6.826, 24.519], [8.283, 3.844, 18.636], [9.898, 1.258, 22.699], [6.462, 3.442, 16.096], [4.913, 8.501, 18.972], [8.345, 1.733, 17.0], [3.079, 6.994, 19.967], [4.647, 9.266, 24.456], [4.649, 6.825, 24.522], [1.603, 2.05, 17.267], [6.396, 9.229, 22.503], [4.647, 4.012, 24.468], [9.899, 6.504, 22.697], [4.647, 1.57, 24.513], [9.9, 9.232, 22.501], [6.4, 7.976, 24.089], [4.527, 6.533, 18.54], [4.576, 10.216, 20.888], [2.899, 9.227, 22.502], [8.343, 3.741, 16.601], [10.115, 4.067, 20.264], [1.002, 5.426, 20.98], [8.829, 5.903, 16.435], [1.148, 5.386, 22.998], [9.9, 7.974, 24.084], [1.15, 4.012, 24.47], [1.148, 1.57, 24.515], [3.132, 3.421, 15.877], [2.899, 7.975, 24.09], [2.898, 1.253, 22.697], [10.303, 7.672, 19.236], [3.983, 9.353, 17.007], [9.899, 2.72, 24.097], [6.399, 2.719, 24.095], [1.417, 5.601, 15.923], [10.121, 5.747, 14.916], [8.148, 4.012, 24.471], [1.71, 3.196, 19.811], [2.897, 3.977, 22.514], [3.191, 4.907, 18.361], [9.846, 2.157, 20.101], [4.647, 0.137, 22.983], [1.144, 6.825, 24.519], [6.398, 1.253, 22.701], [8.195, 1.515, 19.083], [2.758, 4.797, 20.368], [8.148, 1.57, 24.517], [3.034, 9.004, 20.322], [1.189, 10.035, 20.816], [7.811, 8.164, 19.861], [6.338, 5.716, 18.731], [1.148, 9.265, 24.455], [1.54, 4.18, 17.314], [8.149, 0.14, 22.984], [2.682, 9.96, 18.619], [6.658, 0.218, 18.509], [6.382, 9.568, 20.101], [2.899, 2.719, 24.093], [10.259, 9.682, 16.109], [4.883, 3.828, 14.669], [5.27, 1.9, 13.906], [6.266, 1.013, 16.377], [4.003, 1.011, 16.605], [6.559, 7.964, 12.444], [1.187, 1.101, 19.224], [5.727, 9.545, 16.134], [4.02, 7.188, 16.767], [0.35, 2.601, 13.987], [0.448, 7.398, 14.37], [2.536, 9.162, 15.725], [2.59, 7.224, 14.971], [8.668, 6.439, 18.673], [1.522, 9.617, 12.705], [4.004, 7.454, 13.305], [6.588, 2.424, 19.971], [8.669, 4.188, 11.542]]}, "structure_after_r2SCAN": {"cell_angstrom": [10.5, 10.5, 30.0], "elements": "O O Si O Si O O O O O Si Si O O O O O O O Si O O Si O O O O O Si O O O O Si O Si O Si O O Si O O O Si O O O Si O Si Si Si Si Si O O O O O O O O O Si Si Si Si O Si O Si Hf O O O Hf Hf O O O O O O Hf Hf O O O O O O O O O O O O O O O Hf Hf O O Hf Hf O O Hf Hf O O O Hf O O Hf Hf Hf O Hf O O O O O Hf O O Hf Hf O Hf O O O O Hf Hf O O Hf Hf Rb Eu O Eu O O Eu O O Eu O O Eu Eu Rb O O O", "tags": "000100110111100000111011001101010000010101100100101111111100111110000000112212212121222121111221222222112111122221221122112121122211211112121112111111111111111111", "positions_angstrom": [[3.497, 2.172, 6.576], [4.709, 10.22, 8.903], [0.591, 2.062, 8.938], [7.397, 2.553, 9.605], [2.102, 1.363, 6.586], [1.678, 7.81, 5.478], [0.43, 2.761, 10.514], [2.541, 0.699, 14.24], [9.574, 1.588, 8.594], [8.662, 0.5, 10.806], [6.026, 3.382, 9.487], [8.033, 4.805, 12.75], [5.28, 3.741, 10.847], [1.025, 2.388, 5.921], [9.637, 4.157, 6.669], [4.038, 8.484, 6.13], [7.383, 0.137, 8.545], [5.687, 0.768, 6.736], [4.65, 8.763, 10.909], [4.952, 4.954, 11.88], [8.668, 6.328, 12.99], [10.448, 8.305, 9.211], [4.354, 0.027, 10.444], [6.422, 5.065, 12.665], [1.365, 6.654, 7.859], [8.922, 6.267, 8.29], [8.451, 7.334, 10.598], [2.366, 7.732, 10.126], [2.509, 8.99, 6.236], [9.122, 8.978, 12.545], [2.26, 10.498, 5.711], [2.944, 0.464, 10.906], [4.19, 7.248, 8.507], [8.236, 1.189, 9.413], [9.948, 6.637, 5.943], [6.011, 10.142, 7.877], [7.526, 5.428, 6.249], [3.969, 7.428, 10.098], [5.747, 3.474, 6.651], [5.098, 9.974, 13.205], [4.978, 2.168, 7.19], [10.691, 2.975, 15.184], [10.523, 5.655, 10.281], [4.911, 2.234, 8.834], [9.001, 5.64, 6.798], [8.45, 3.966, 14.027], [5.216, 6.1, 6.611], [1.629, 1.094, 8.135], [10.345, 4.239, 11.128], [0.963, 3.523, 8.298], [5.203, 8.498, 12.588], [9.619, 6.866, 9.6], [5.923, 0.801, 12.718], [3.232, 1.149, 15.611], [8.25, 7.672, 12.164], [4.54, 6.134, 10.82], [3.94, 4.68, 13.077], [0.527, 4.304, 12.601], [6.573, 4.87, 8.704], [2.074, 9.091, 7.789], [7.496, 0.478, 13.151], [5.689, 0.726, 11.104], [10.173, 0.771, 12.986], [0.531, 4.199, 18.003], [8.886, 0.104, 12.361], [6.244, 4.941, 7.097], [4.938, 7.596, 7.139], [1.471, 7.997, 8.784], [6.199, 8.6, 7.411], [1.042, 6.544, 6.26], [1.518, 5.007, 5.976], [0.704, 3.779, 6.696], [10.164, 8.495, 19.816], [5.199, 4.337, 20.302], [6.867, 5.793, 22.21], [10.367, 3.27, 22.021], [7.049, 3.558, 19.775], [8.616, 4.678, 22.503], [8.612, 8.557, 23.956], [8.538, -0.56, 20.343], [6.866, 3.268, 22.019], [8.797, 4.474, 20.339], [3.366, 5.792, 22.212], [10.247, 9.816, 18.323], [5.116, 4.678, 22.502], [1.615, -0.57, 22.488], [8.619, 6.118, 24.023], [8.782, 3.094, 18.238], [10.365, 0.549, 22.202], [6.881, 2.728, 15.952], [5.426, 7.788, 18.495], [8.887, 1.064, 16.551], [3.553, 6.305, 19.493], [5.114, 8.558, 23.96], [5.116, 6.117, 24.026], [2.034, 1.353, 16.742], [6.863, 8.521, 22.007], [5.114, 3.304, 23.972], [10.366, 5.795, 22.201], [5.114, 0.862, 24.017], [10.366, 8.524, 22.005], [6.867, 7.267, 23.593], [5.032, 5.838, 18.109], [5.051, 9.514, 20.407], [3.366, 8.518, 22.006], [8.812, 3.067, 16.174], [10.552, 3.376, 19.795], [1.456, 4.714, 20.495], [9.237, 5.196, 16.12], [1.615, 4.678, 22.501], [10.366, 7.266, 23.588], [1.617, 3.304, 23.973], [1.615, 0.861, 24.019], [3.574, 2.768, 15.489], [3.366, 7.267, 23.593], [3.365, 0.545, 22.201], [10.829, 7.03, 18.818], [4.498, 8.657, 16.6], [10.366, 2.011, 23.6], [6.865, 2.01, 23.599], [1.766, 4.874, 15.54], [10.49, 5.148, 14.569], [8.614, 3.304, 23.975], [2.19, 2.584, 19.21], [3.364, 3.268, 22.017], [3.663, 4.26, 17.867], [10.333, 1.473, 19.667], [5.114, -0.571, 22.487], [1.611, 6.117, 24.023], [6.865, 0.545, 22.204], [8.698, 0.838, 18.619], [3.223, 4.153, 19.884], [8.615, 0.862, 24.021], [3.507, 8.302, 19.877], [1.668, 9.312, 20.36], [8.289, 7.525, 19.458], [6.794, 4.959, 18.255], [1.614, 8.556, 23.959], [2.011, 3.464, 16.921], [8.615, -0.568, 22.487], [3.234, 9.286, 18.205], [7.184, -0.497, 18.01], [6.867, 8.915, 19.639], [3.366, 2.011, 23.597], [10.73, 9.244, 15.687], [5.39, 3.821, 14.81], [5.506, 2.085, 13.507], [6.792, 0.322, 15.888], [4.487, 0.312, 16.199], [6.709, 8.018, 12.38], [1.703, 0.415, 18.757], [6.163, 8.796, 15.604], [4.635, 6.354, 16.25], [1.239, 2.18, 13.349], [0.755, 6.857, 14.146], [2.937, 8.476, 15.511], [2.929, 6.538, 14.604], [9.125, 5.785, 18.259], [1.68, 9.113, 12.564], [4.17, 7.444, 13.041], [7.048, 1.689, 19.492], [8.709, 4.193, 11.39]]}, "run_times": ["melt and quench of 2 cells with the learned potential PET-MAD, 64 runs (162 atoms): 2,958 to 5,435 s each on 4 vCPUs (AMD EPYC, Intel Xeon).", "r²SCAN relaxation in VASP, 127 runs (162 atoms): 1,085 to 6,194 s each on 16 vCPUs (AMD EPYC, Intel Xeon).", "HSE06 single point in VASP, 4 runs (162 atoms): 1,265 to 1,934 s each on 16 vCPUs (AMD EPYC, Intel Xeon)."]}